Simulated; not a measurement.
{"formula": "ScNbP", "space_group": "Pnma", "property": "orbital make-up of the electronic states", "method": {"name": "r²SCAN, with Löwdin's projections of the states", "program": "our DFT code", "known_error": "In our tests on 61 crystals, our DFT code and VASP agreed within 0.05 eV on a centre and 1 point on a share nine times in ten, but another choice of orbitals often changes a share by 10 to 60% of itself, and typically moves a centre by 0.1 eV, or by 0.3 for an early metal's d and 0.7 for a metal's p."}, "notes": ["Our DFT code projects the states on free atoms' orbitals, made orthogonal by Löwdin's method, and our own script averages over energy, so counts and shares are approximate.", "A shell's centre is the mean energy of the middle 80% of its filled states, over all its element's atoms, and its marks are the means around their 10% and 90% points. Its count includes its share of the bonds, so a formally empty shell has one too.", "Energies are from the Fermi level, and states are counted down to −17 eV. A shell may have gaps between its marks, so its centre is a mean and needn't be a level. Weight in a distant band can pull a mark far out, and the centre too.", "Densities of states are of both spins, and are converged to about 5%, except beside narrow peaks and in dips. Those at the Fermi level are averaged over about 0.1 eV, so beside a steep edge they take in its tail.", "The rest of the states lies in shells that aren't named, such as most elements' outer s, or in no orbital, as between the atoms. Most metals' empty p shells aren't projected on, so their neighbours' counts and shares take in part of that weight.", "The d shell of Sc is wide enough to take in part of the neighbours' states, so its weight in the filled states and at the Fermi level can be too high."], "values": {"filled_shells": {"Sc 3d": {"electrons_per_atom": 1.9, "centre_eV": -1.79, "lower_mark_eV": -6.1, "upper_mark_eV": -0.3}, "Nb 4d": {"electrons_per_atom": 4.4, "centre_eV": -2.08, "lower_mark_eV": -5.8, "upper_mark_eV": -0.5}, "P 3p": {"electrons_per_atom": 3.8, "centre_eV": -4.02, "lower_mark_eV": -5.4, "upper_mark_eV": -2.2}}, "states_at_the_fermi_level_per_eV_per_atom": 0.42, "mean_states_per_eV_per_atom_in_ranges_from_the_fermi_level": {"−1.5 to 0 eV": 0.92, "−0.3 to 0 eV": 0.48, "0 to 0.3 eV": 0.37, "0 to 1.5 eV": 0.42}, "shares_at_the_fermi_level_percent": {"Nb 4d": 44, "Sc 3d": 42, "P 3p": 5, "the rest": 9}, "states_at_the_fermi_level_per_eV_per_atom_of_its_element": {"Sc 3d": 0.54, "Nb 4d": 0.55, "P 3p": 0.059}}, "structure": {"cell": {"a": 6.919, "b": 3.58, "c": 8.282}, "sites": [["Sc", "4c", 0.0391, 0.25, 0.1642], ["Nb", "4c", 0.1331, 0.25, 0.5565], ["P", "4c", 0.258, 0.25, 0.8575]], "relaxed_in": "r²SCAN", "starting_structure": "a calculated one from the Open Quantum Materials Database"}, "ground_state": {"method": "r²SCAN", "program": "our DFT code", "energy_above_hull_meV_per_atom": 0, "magnetic_order": "none"}, "notes_on_the_results": {"notes": ["Within 1.5 eV of the Fermi level the density of states, per eV and atom and averaged over about 0.1 eV, is highest (1.25) at −1.35 eV. It stays above half of that from −1.78 to −0.43 eV, which reaches beyond those 1.5 eV. Within 1.5 eV of the Fermi level it is lowest (0.28) at +0.55 eV."]}, "run_times": {"this_property": ["Our DFT code, r²SCAN single point with density of states (12 atoms, 250 k-points, 1,440-point k-mesh for the density of states): 29 s on 16 vCPUs (AMD EPYC)."]}}